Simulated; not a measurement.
{"series": "Permittivity and gap: a (111) superlattice of perovskite CaTiO₃ and CaZrO₃, stress-free", "what_changes": "the number of planes of each", "about": "These values are gathered from the members' own records, and the series may have further members that aren't given here. A pair of members is compared in the methods that have both. The methods disagree on it if two put it in opposite orders, each by more than any stated margin, and it's otherwise too close to tell if one is within that margin. Signs are counted likewise. A percentage is null where the mean size is within the margin. Agreement between methods doesn't show that they're right.", "quantities": [{"quantity": "1000 over the mean static permittivity", "methods_and_checks": [{"for": ["CaTiO₃ alone"], "about": "DFT in VASP at 0 K, in small ordered cells, from structures that the learned potential PET-MAD proposed. Each functional has its own relaxations. A ferroelectric cell's permittivity is that of one frozen domain. So a dopant or strain that makes it more polar can lower it here, and yet raise it at room temperature, by bringing the Curie point nearer. No such permittivity has a check against measurements. Of the checks against measurements that bear on such cells, r²SCAN+rVV10 passed 2 and missed 2, as the members' records say. Undoped CaTiO₃'s permittivity in r²SCAN+rVV10 is about 290 to 590 along its axes, against a measured 170 at room temperature (quoted by Železný and others)."}, {"for": ["3 and 1", "1 and 1", "2 and 2"], "about": "DFT in VASP at 0 K, in small ordered cells, from structures that the learned potential PET-MAD proposed. Each functional has its own relaxations. A ferroelectric cell's permittivity is that of one frozen domain. So a dopant or strain that makes it more polar can lower it here, and yet raise it at room temperature, by bringing the Curie point nearer. No such permittivity has a check against measurements. Of the checks against measurements that bear on such cells, r²SCAN+rVV10 passed 2 and missed 2, as the members' records say. None was of a superlattice. Undoped CaTiO₃'s permittivity in r²SCAN+rVV10 is about 290 to 590 along its axes, against a measured 170 at room temperature (quoted by Železný and others)."}], "members": [{"member": "CaTiO₃ alone", "note": "In PBEsol a direction is too flat to resolve, so the value may be as low as 0. Its own record lists a doubt.", "r²SCAN+rVV10": 2.0, "PBEsol": 0.2, "LDA": 5.2}, {"member": "3 and 1", "r²SCAN+rVV10": 7.4, "PBEsol": 6.0, "LDA": 10.4}, {"member": "1 and 1", "r²SCAN+rVV10": 17.8, "PBEsol": 15.9, "LDA": 19.9}, {"member": "2 and 2", "r²SCAN+rVV10": 12.2, "PBEsol": 10.6, "LDA": 15.2}], "agreement": {"margin": 0.4, "all methods": {"on_each_member's_sign": {"agree": 3, "disagree": 0, "too_close_to_tell": 1}, "on_each_pair's_order": {"agree": 6, "disagree": 0}}, "PBEsol against r²SCAN+rVV10": {"on_each_member's_sign": {"agree": 3, "disagree": 0, "too_close_to_tell": 1}, "on_each_pair's_order": {"agree": 6, "disagree": 0}, "mean_difference": -1.68, "mean_absolute_difference_as_percent_of_the_mean_size": 17.0, "mean_absolute_difference_in_changes_between_members_as_percent_of_their_mean_size": 3.3}, "LDA against r²SCAN+rVV10": {"on_each_member's_sign": {"agree": 4, "disagree": 0}, "on_each_pair's_order": {"agree": 6, "disagree": 0}, "mean_difference": 2.82, "mean_absolute_difference_as_percent_of_the_mean_size": 28.7, "mean_absolute_difference_in_changes_between_members_as_percent_of_their_mean_size": 6.3}}}, {"quantity": "the gap, in eV", "methods_and_checks": [{"for": ["CaTiO₃ alone"], "about": "DFT in VASP at 0 K, in small ordered cells, from structures that the learned potential PET-MAD proposed. Each functional has its own relaxations, but for the hybrids and any G₀W₀, which are on the r²SCAN+rVV10 structures. Of the checks against measurements that bear on such cells, HSE06 passed 1 and missed none, as the members' records say."}, {"for": ["3 and 1", "1 and 1", "2 and 2"], "about": "DFT in VASP at 0 K, in small ordered cells, from structures that the learned potential PET-MAD proposed. Each functional has its own relaxations, but for the hybrids and any G₀W₀, which are on the r²SCAN+rVV10 structures. Of the checks against measurements that bear on such cells, HSE06 passed 1 and missed none, as the members' records say. None was of a superlattice."}], "members": [{"member": "CaTiO₃ alone", "note": "Its own record lists a doubt.", "r²SCAN+rVV10": 2.84, "PBEsol": 2.43, "LDA": 2.42, "HSE06": 3.97, "dielectric-dependent hybrid": 3.86}, {"member": "3 and 1", "r²SCAN+rVV10": 3.05, "PBEsol": 2.65, "LDA": 2.66, "HSE06": 4.22, "dielectric-dependent hybrid": 4.22}, {"member": "1 and 1", "r²SCAN+rVV10": 3.45, "PBEsol": 2.99, "LDA": 3.0, "HSE06": 4.62, "dielectric-dependent hybrid": 4.76}, {"member": "2 and 2", "r²SCAN+rVV10": 3.26, "PBEsol": 2.85, "LDA": 2.87, "HSE06": 4.44, "dielectric-dependent hybrid": 4.57}], "agreement": {"margin": 0.02, "all methods": {"on_each_member's_sign": {"agree": 4, "disagree": 0}, "on_each_pair's_order": {"agree": 6, "disagree": 0}}, "PBEsol against r²SCAN+rVV10": {"on_each_member's_sign": {"agree": 4, "disagree": 0}, "on_each_pair's_order": {"agree": 6, "disagree": 0}, "mean_difference": -0.42, "mean_absolute_difference_as_percent_of_the_mean_size": 13.3, "mean_absolute_difference_in_changes_between_members_as_percent_of_their_mean_size": 8.8}, "LDA against r²SCAN+rVV10": {"on_each_member's_sign": {"agree": 4, "disagree": 0}, "on_each_pair's_order": {"agree": 6, "disagree": 0}, "mean_difference": -0.412, "mean_absolute_difference_as_percent_of_the_mean_size": 13.1, "mean_absolute_difference_in_changes_between_members_as_percent_of_their_mean_size": 10.3}, "HSE06 against r²SCAN+rVV10": {"on_each_member's_sign": {"agree": 4, "disagree": 0}, "on_each_pair's_order": {"agree": 6, "disagree": 0}, "mean_difference": 1.16, "mean_absolute_difference_as_percent_of_the_mean_size": 36.9, "mean_absolute_difference_in_changes_between_members_as_percent_of_their_mean_size": 7.4}, "dielectric-dependent hybrid against r²SCAN+rVV10": {"on_each_member's_sign": {"agree": 4, "disagree": 0}, "on_each_pair's_order": {"agree": 6, "disagree": 0}, "mean_difference": 1.2, "mean_absolute_difference_as_percent_of_the_mean_size": 38.2, "mean_absolute_difference_in_changes_between_members_as_percent_of_their_mean_size": 49.5}}}, {"quantity": "1000 over the static permittivity normal to the layers", "methods_and_checks": ["DFT in VASP at 0 K, in small ordered cells, from structures that the learned potential PET-MAD proposed. Each functional has its own relaxations. A ferroelectric cell's permittivity is that of one frozen domain. So a dopant or strain that makes it more polar can lower it here, and yet raise it at room temperature, by bringing the Curie point nearer. No such permittivity has a check against measurements. Of the checks against measurements that bear on such cells, r²SCAN+rVV10 passed 2 and missed 2, as the members' records say. None was of a superlattice. Undoped CaTiO₃'s permittivity in r²SCAN+rVV10 is about 290 to 590 along its axes, against a measured 170 at room temperature (quoted by Železný and others)."], "members": [{"member": "3 and 1", "r²SCAN+rVV10": 9.0, "PBEsol": 7.4, "LDA": 11.4}, {"member": "1 and 1", "r²SCAN+rVV10": 18.3, "PBEsol": 16.3, "LDA": 20.1}, {"member": "2 and 2", "r²SCAN+rVV10": 14.9, "PBEsol": 13.1, "LDA": 16.9}], "agreement": {"margin": 0.4, "all methods": {"on_each_member's_sign": {"agree": 3, "disagree": 0}, "on_each_pair's_order": {"agree": 3, "disagree": 0}}, "PBEsol against r²SCAN+rVV10": {"on_each_member's_sign": {"agree": 3, "disagree": 0}, "on_each_pair's_order": {"agree": 3, "disagree": 0}, "mean_difference": -1.8, "mean_absolute_difference_as_percent_of_the_mean_size": 12.8, "mean_absolute_difference_in_changes_between_members_as_percent_of_their_mean_size": 4.3}, "LDA against r²SCAN+rVV10": {"on_each_member's_sign": {"agree": 3, "disagree": 0}, "on_each_pair's_order": {"agree": 3, "disagree": 0}, "mean_difference": 2.07, "mean_absolute_difference_as_percent_of_the_mean_size": 14.7, "mean_absolute_difference_in_changes_between_members_as_percent_of_their_mean_size": 6.5}}}, {"quantity": "the permittivity between fields of ±1 MV/cm normal to the layers", "methods_and_checks": ["DFT in VASP at 0 K, in small ordered cells, from structures that the learned potential PET-MAD proposed. Each functional has its own relaxations. Of the checks against measurements that bear on such cells, r²SCAN+rVV10 passed none and missed 1, as the members' records say. None was of a superlattice."], "members": [{"member": "3 and 1", "r²SCAN+rVV10": 105.0, "PBEsol": 123.0, "LDA": 84.4}, {"member": "1 and 1", "r²SCAN+rVV10": 54.1, "PBEsol": 60.8, "LDA": 50.1}, {"member": "2 and 2", "r²SCAN+rVV10": 66.6, "PBEsol": 75.3, "LDA": 59.1}], "agreement": {"margin": 2.5, "all methods": {"on_each_member's_sign": {"agree": 3, "disagree": 0}, "on_each_pair's_order": {"agree": 3, "disagree": 0}}, "PBEsol against r²SCAN+rVV10": {"on_each_member's_sign": {"agree": 3, "disagree": 0}, "on_each_pair's_order": {"agree": 3, "disagree": 0}, "mean_difference": 11.1, "mean_absolute_difference_as_percent_of_the_mean_size": 14.8, "mean_absolute_difference_in_changes_between_members_as_percent_of_their_mean_size": 22.2}, "LDA against r²SCAN+rVV10": {"on_each_member's_sign": {"agree": 3, "disagree": 0}, "on_each_pair's_order": {"agree": 3, "disagree": 0}, "mean_difference": -10.7, "mean_absolute_difference_as_percent_of_the_mean_size": 14.2, "mean_absolute_difference_in_changes_between_members_as_percent_of_their_mean_size": 32.6}}}]}